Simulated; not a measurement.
{"formula": "RuTa2(P2O7)3", "space_group": "P2_1/c", "property": "band gap", "method": {"name": "HSE06, without phonons or spin–orbit coupling, but for the values that name the coupling", "program": "dft", "known_error": "In our tests on 13 compounds of Ru, Rh or Os without moments, to which it gave under 2.3 eV, HSE06's gap was always wider than the measured one, by 0.35 eV on average."}, "notes": ["The change that spin–orbit coupling makes to the gap is from HSE06 made self-consistent with it.", "HSE06's band edges weren't searched for again with the coupling, so its gap with that may really be narrower.", "Coordinates of k are in the reciprocal axes of the conventional cell."], "caution": "The crystal's structure or ground state is in some doubt; see the notes after the results.", "values": {"band_gap_eV": 1.3, "gap_type": "indirect, but nearly direct", "valence_top_at": "zone-boundary point k = (0.5, 0.5, 0)", "conduction_bottom_at": "zone-boundary point k = (0.5, 0, 0)", "least_direct_gap_eV": 1.32, "least_direct_gap_at": "zone-boundary point k = (0.5, 0, 0)", "band_gap_with_spin_orbit_eV": 1.15, "least_direct_gap_with_spin_orbit_eV": 1.17}, "structure": {"cell": {"a": 6.553, "b": 7.927, "c": 16.564, "beta": 112.35}, "sites": [["Ru", "2a", 0, 0, 0], ["Ta", "4e", 0.2933, 0.0242, 0.3332], ["P", "4e", 0.1832, 0.6048, 0.3405], ["P", "4e", 0.2067, 0.1158, 0.5191], ["P", "4e", 0.4493, 0.6073, 0.6656], ["O", "2c", 0, 0, 0.5], ["O", "4e", 0.007, 0.5747, 0.2479], ["O", "4e", 0.1505, 0.5013, 0.4085], ["O", "4e", 0.1767, 0.2187, 0.0541], ["O", "4e", 0.2032, 0.7036, 0.8565], ["O", "4e", 0.2343, 0.1186, 0.4309], ["O", "4e", 0.2746, 0.6387, 0.5789], ["O", "4e", 0.3643, 0.5755, 0.7387], ["O", "4e", 0.3841, 0.2465, 0.3059], ["O", "4e", 0.4014, 0.0192, 0.5853], ["O", "4e", 0.409, 0.5581, 0.3308]], "relaxed_in": "r²SCAN", "starting_structure": "a guess, made by putting other elements into another crystal's structure, and relaxing or resizing it with learned potentials"}, "ground_state": {"method": "r²SCAN", "program": "dft", "energy_above_hull_meV_per_atom": 2, "band_gap_eV": 0.43, "band_gap_with_spin_orbit_eV": 0.32, "magnetic_order": "none"}, "notes_on_the_results": {"notes": ["The remaining notes are on the crystal's structure and ground state.", "The ground state's band edges weren't searched for again with spin–orbit coupling, so its gap with that may be too wide."]}, "run_times": {"this_property": ["HSE06 single point with band energies, 2 runs (60 atoms): 32 s (9 k-points, bands at 3 k-points) and 33 s (8 k-points, bands at 4 k-points) on 32 vCPUs (AMD EPYC).", "HSE06+SOC single point with band energies (60 atoms, 9 k-points, bands at 3 k-points): 4.8 min on 32 vCPUs (AMD EPYC).", "Together these used 3.1 vCPU-hours."]}}